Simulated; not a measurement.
{"formula": "K2Cd3Te4", "space_group": "Pnma", "property": "Bader charges", "method": {"name": "r²SCAN+rVV10, with Bader's analysis of the density", "program": "our DFT code", "known_error": "In our tests on over 100 crystals, our DFT code's and VASP's mean charges of an element differed by 0.01 e in the median, and by about 0.3 e at most, in perchlorates, where our DFT code's match a calculation with all the electrons."}, "notes": ["Sites are numbered by element in the order of the structure's list, and are given only where an element's atoms differ by 0.05 e or more.", "A Bader charge is not an oxidation state: in a salt it's usually smaller, and in an alloy it also counts how the atoms share the space.", "Our own script averages the atoms' charges, and gives any maximum of the density on a bond between two like atoms of a non-metal or metalloid to those atoms.", "The values leave out spin–orbit coupling.", "The remaining notes are on the crystal's structure and ground state.", "The gap in r²SCAN+rVV10 is typically 20 to 30% too narrow, by our tests.", "With spin–orbit coupling a gap in r²SCAN+rVV10 is usually too narrow, so it needn't be nearer the real one than the gap without."], "caution": "The crystal's structure or ground state is in some doubt; see the notes after the results.", "values": {"mean_charges_e": {"K": 0.81, "Cd": 0.58, "Te": -0.84}, "charges_of_unlike_sites_e": {"Te1": -0.91, "Te2": -0.83, "Te3": -0.82}, "mean_basin_volumes_Å3": {"K": 23.4, "Cd": 23.6, "Te": 48.5}}, "structure": {"cell": {"a": 15.122, "b": 11.254, "c": 7.33}, "sites": [["K", "4a", 0, 0, 0], ["K", "4c", 0.0335, 0.25, 0.4758], ["Cd", "4c", 0.2985, 0.25, 0.7272], ["Cd", "8d", 0.2436, 0.0969, 0.1567], ["Te", "4c", 0.1346, 0.25, 0.9178], ["Te", "4c", 0.3571, 0.25, 0.3666], ["Te", "8d", 0.1315, 0.5306, 0.3872]], "relaxed_in": "r²SCAN+rVV10", "starting_structure": "a calculated one from the Materials Project"}, "ground_state": {"method": "r²SCAN+rVV10", "program": "our DFT code", "energy_above_hull_meV_per_atom": 0, "magnetic_order": "none"}, "notes_on_the_results": {"notes": ["The remaining notes are on the crystal's structure and ground state.", "The ground state's band edges weren't searched for again with spin–orbit coupling, so its gap with that may be too wide."]}, "run_times": {"this_property": ["Our DFT code, r²SCAN+rVV10 single point with Bader charges (36 atoms, 36 k-points): 40 s on 16 vCPUs (AMD EPYC)."]}}